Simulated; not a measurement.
{"formula": "CoGaAlS4", "space_group": "P4_122", "property": "Bader charges", "method": {"name": "r²SCAN, with Bader's analysis of the density", "program": "our DFT code", "known_error": "In our tests on over 100 crystals, our DFT code's and VASP's mean charges of an element differed by 0.01 e in the median, and by about 0.3 e at most, in perchlorates, where our DFT code's match a calculation with all the electrons."}, "notes": ["Sites are numbered by element in the order of the structure's list, and are given only where an element's atoms differ by 0.05 e or more.", "A Bader charge is not an oxidation state: in a salt it's usually smaller, and in an alloy it also counts how the atoms share the space.", "Our own script averages the atoms' charges, and gives any maximum of the density on a bond between two like atoms of a non-metal or metalloid to those atoms.", "The remaining notes are on the crystal's structure and ground state.", "r²SCAN can choose the wrong magnetic order, or give one to a crystal that really has none."], "caution": "The crystal's structure or ground state is in some doubt; see the notes after the results.", "structure": {"cell": {"a": 7.082, "c": 9.965}, "sites": [["Co", "4a", 0, 0.2443, 0], ["Ga", "4c", 0.2531, 0.2531, 0.375], ["Al", "4b", 0.5, 0.244, 0], ["S", "8d", 0.0138, 0.2531, 0.7565], ["S", "8d", 0.2529, 0.479, 0.9909]], "relaxed_in": "r²SCAN", "starting_structure": "a calculated one from the Open Quantum Materials Database"}, "values": {"mean_charges_e": {"Co": 1.02, "Ga": 1.31, "Al": 2.37, "S": -1.18}, "charges_of_unlike_sites_e": {"S1": -1.1, "S2": -1.25}, "mean_basin_volumes_Å3": {"Co": 10.3, "Ga": 13.1, "Al": 4.5, "S": 24.2}}, "ground_state": {"method": "r²SCAN", "program": "our DFT code", "energy_above_hull_meV_per_atom": 45, "magnetic_order": "antiferromagnetic"}, "notes_on_the_results": {"notes": ["The remaining notes are on the crystal's structure and ground state.", "Without a U, the gap in r²SCAN of a compound with moments on an open d shell can be several times too narrow."]}, "run_times": {"this_property": ["Our DFT code, r²SCAN single point with Bader charges (56 atoms, 36 k-points, spin-polarised): 2.5 min on 16 vCPUs (AMD EPYC)."]}}